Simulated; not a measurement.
{"compound": "Al(C4H11N)(Me)Cl2", "formula": "C5H14AlCl2N", "g_per_mol": 186.1, "ligands_with_charges_guessed_from_their_bond_lengths": {"C4H11N": "CC(C)(C)N, bound by 1 N", "Me": "[CH3-], bound by 1 C", "Cl": "[Cl-], bound by 1 Cl"}, "crystal": "The start is a measured structure (at 150 K, 2004, doi:10.1021/om049861x; COD 4063062). As it's used here, it's in P2_12_12_1 and is made of molecules, with 4 C5H14AlCl2N in a primitive cell.", "method": "Plane-wave PAW DFT in VASP 6.6.1, at 520 eV, without spin–orbit coupling. rev-vdW-DF2 relaxed the crystal, with its cell and in its starting symmetry unless a mode at Γ proved clearly unstable, and the free molecule. r²SCAN-D4, r²SCAN+rVV10 and, in all but the dearest crystals, PBE0-D4 are single points on those structures. The compound is taken to stay this crystal and to evaporate whole: melting, other crystal forms, the loss of a ligand and decomposition weren't calculated, so a value doesn't show that it can be sublimed. Each molecule is in a cube that keeps it over 9 Å from its images, with a dipole correction. The crystal's k-mesh is 3×2×1 for its energies, in a primitive cell of 6.2×10.2×15.1 Å. PBE0's exact exchange is cut off at 7 Å in both phases. No larger or smaller molecule was tried in the vapour. Every method shares rev-vdW-DF2's harmonic vibrations. The crystal has no thermal expansion or disorder, which overstates the entropy of sublimation and the pressure. The gas is ideal, with one conformer and any mirror image. Above its melting point the real pressure is the liquid's, which is lower. The vibrations come from finite differences, of 0.015 Å in the gas and 0.015 Å in the crystal, in a cell of 184 atoms at one k-point, with Phonopy and no dipole–dipole correction. Imaginary modes count as real, and none as under 8 cm⁻¹. By our own approximation, each group that can turn has a weak further spring, so that its entropy tends to a free rotor's and doesn't grow without limit.", "known_errors": ["In a check against measurements, rev-vdW-DF2 met our marks for enthalpies and temperatures, but missed our mark for changes between like compounds. They're mostly halides, carbonyls, cyclopentadienyls and β-diketonates, with no amide or alkoxide. Some vibrations, single points and gases' shapes were redone after its first scores.", "On 69 measured crystals the enthalpy's mean error was 13% in rev-vdW-DF2, 13% in r²SCAN-D4, 19% in r²SCAN+rVV10 and 11% in PBE0-D4, with biases of +8%, +3%, +17% and +3%. Part of that is the measurements', as two of one compound differ by 13% on average, in the 39 that have several. In rev-vdW-DF2 the change between 92 like pairs was off by 14 kJ/mol (81% of its mean size), with the right sign in 40 of the 53 changes of 10 kJ/mol or more.", "On 29, the kelvins at which a measured pressure is reached were off by 8%, 12%, 8% and 12%, in that order of methods, and the pressures by a mean 1.0, 1.6, 1.0 and 1.7 powers of ten. For the 16 metal-organics, hypothetical packings included, log10 of the calculated pressure over the measured one averaged +1.2, +1.9, +0.1 and +2.4, and 9 M(acac)3's entropies of sublimation were 12 to 20% too high, which r²SCAN+rVV10's high enthalpies offset.", "Hypothetical packings were off by 24% in 25 enthalpies and 15% in 6 temperatures, in rev-vdW-DF2. The worst temperature, ZrBr4's, was off by -44%.", "A second DFT program, our DFT code, repeated 44 early crystals' static energies on the same structures. It differed by a mean 1.5% in r²SCAN+rVV10, but was always lower in rev-vdW-DF2: by 4 to 7% for compounds with carbon, and by up to 18% for halides.", "In small crystals, 680 eV (six tested) or finer grids (five) moved the static energies by 0.6% at most. Another 3 Å on the least vacuum and the mesh's least repeat (eleven) moved them by up to 0.3%, or 2% in SbI3. A larger cell for the vibrations moved six crystals' entropies by up to 1.6%, and their lowest optical modes by up to 7%, but in 39 whose first cell had forces of over 0.04 eV/Å it moved the entropy by up to 6%, and in 17 of those a low mode by 10 to 58%. ", "For a random 30 early molecules of over 35 atoms, a longer search of the gas's shapes, from another seed, gained at most 0.6 kJ/mol (0.3% of the static energy). "], "spin": {"net_unpaired_electrons": "0", "about": "No other spin of the crystal's own molecule was calculated."}, "sublimation": [{"change": "Al(C4H11N)(Me)Cl2, crystal → Al(C4H11N)(Me)Cl2, gas", "static_energy_kJ_per_mol": {"rev-vdW-DF2": 115.4, "r²SCAN-D4": 105.7, "r²SCAN+rVV10": 116.1, "PBE0-D4": 105.7, "range": "10.4 kJ/mol, 9% of their mean size"}, "enthalpy_at_298_K_kJ_per_mol": {"rev-vdW-DF2": 110.4, "r²SCAN-D4": 100.7, "r²SCAN+rVV10": 111.1, "PBE0-D4": 100.7, "range": "10.4 kJ/mol, 10% of their mean size"}, "entropy_at_298_K_and_1_bar_J_per_mol_K": 211, "zero_point_change_kJ_per_mol": -3.3}], "vapour_pressure_over_the_crystal": {"°C": [25, 100, 150, 200], "log10_Pa": {"r²SCAN-D4": [-1.7, 1.9, 3.5, 4.8], "r²SCAN+rVV10": [-3.5, 0.4, 2.2], "PBE0-D4": [-1.6, 1.9, 3.5, 4.8]}, "K_at_which_it_is_133_Pa_(1_Torr)": {"rev-vdW-DF2": 417, "r²SCAN-D4": 380, "r²SCAN+rVV10": 419, "PBE0-D4": 380, "range": "39 K, 10% of their mean size"}}, "parts_of_the_first_static_energy_kJ_per_mol": {"parting_the_rigid_molecules_in_rev-vdW-DF2": 125.7, "their_relaxing_in_the_gas_in_rev-vdW-DF2": -10.3, "the_D4_term_of_r²SCAN-D4": 43.5, "the_D4_term_of_PBE0-D4": 76.5}, "in_rev-vdW-DF2": {"mean_bonds_Å": {"measured": {"Al–Cl": 2.158, "Al–C": 1.941, "Al–N": 1.964}, "relaxed_crystal": {"Al–Cl": 2.188, "Al–C": 1.951, "Al–N": 1.988}, "gas": {"Al–Cl": 2.157, "Al–C": 1.954, "Al–N": 2.033}}, "crystal": {"density_g_per_cm3": 1.307, "short_contacts_between_molecules_Å": {"Cl···H": 2.57, "H···H": 2.28, "C···H": 2.91, "Cl···Al": 4.0}, "lowest_optical_modes_at_Γ_cm-1": "23 32 35 37 42 48 48 52 54 59 60 63", "space_group": "P2_12_12_1", "hall_symbol": "P 2ac 2ab", "cell_Å_and_degrees": [6.171, 10.151, 15.097, 90.0, 90.0, 90.0], "fractional_sites": "Cl 0.0726 0.0494 0.9536; Cl 0.5491 0.1904 0.8712; Al 0.4243 0.0322 0.9564; N 0.5042 0.1094 0.0730; C 0.5757 0.1227 0.2335; C 0.6948 0.9250 0.1460; C 0.2971 0.9654 0.1749; C 0.5177 0.0286 0.1581; C 0.5338 0.8569 0.9279; H 0.4528 0.2009 0.2399; H 0.7347 0.1691 0.2223; H 0.5816 0.0683 0.2965; H 0.7340 0.8806 0.2105; H 0.8444 0.9696 0.1198; H 0.6443 0.8461 0.1006; H 0.2502 0.8970 0.1215; H 0.3029 0.9092 0.2372; H 0.1699 0.0410 0.1816; H 0.7119 0.8524 0.9328; H 0.4895 0.8321 0.8590; H 0.4654 0.7794 0.9708; H 0.6515 0.1566 0.0654; H 0.3955 0.1855 0.0841"}, "gas": {"Al(C4H11N)(Me)Cl2": {"search": "The learned potential OrbMol-v2 relaxed 24 shaken starts, with any groups turned, and no other isomer tried. DFT relaxed the shape that it has in the crystal's start, and the potential's lowest. They ended within 0.3 kJ/mol.", "ligand_atoms_at_bonding_distance": "Al has 1 C and 2 Cl and 1 N", "dipole_D": 7.03, "symmetry_within_0.3_Å": {"symmetry_number": 1, "is_chiral": true}, "lowest_modes_cm-1": "37 61 107 113 135 150 156 166 184 216 261 277", "structure_Å": "Cl 2.271 0.229 -1.389; Cl 0.797 -2.046 0.967; Al 0.447 -0.641 -0.629; N -0.083 0.966 0.497; C -1.444 2.497 1.877; C -2.195 0.133 1.454; C -2.195 1.820 -0.425; C -1.501 1.357 0.856; C -0.858 -1.169 -1.985; H -0.918 3.374 1.466; H -0.928 2.180 2.798; H -2.461 2.813 2.153; H -2.251 -0.692 0.730; H -3.220 0.401 1.751; H -1.663 -0.233 2.345; H -1.672 2.682 -0.871; H -2.239 1.015 -1.171; H -3.224 2.134 -0.196; H -1.834 -1.469 -1.573; H -0.461 -2.044 -2.528; H -1.029 -0.382 -2.737; H 0.435 0.790 1.371; H 0.388 1.774 0.063"}}}, "run_times": ["r²SCAN single point on a molecule, to choose its spin, in VASP (23 atoms): 45 s on 16 vCPUs (AMD EPYC).", "rev-vdW-DF2 relaxation of a crystal and its cell in VASP (92 atoms): 427 s on 16 vCPUs (AMD EPYC).", "rev-vdW-DF2 force constants of a crystal by finite differences in VASP, 2 runs (184 atoms): 4,974 to 5,300 s each on 16 vCPUs (AMD EPYC).", "phonons and free energies from the force constants, in Phonopy (92 atoms): 5 s on 4 vCPUs (Intel Xeon).", "single points on a crystal, up to r²SCAN+rVV10, in VASP (92 atoms): 386 s on 16 vCPUs (Intel Xeon).", "single points on a crystal, up to PBE0, in VASP (92 atoms): 1,063 s on 16 vCPUs (Intel Xeon).", "rev-vdW-DF2 single point on a molecule in its crystal's shape, in VASP (23 atoms): 78 s on 16 vCPUs (AMD EPYC).", "a search of a molecule's shapes, with the learned potential OrbMol-v2 (23 atoms): 26 s on 8 vCPUs (AMD EPYC).", "rev-vdW-DF2 relaxation of a molecule in VASP, 2 runs (23 atoms): 177 to 212 s each on 16 vCPUs (Intel Xeon).", "rev-vdW-DF2 force constants of a molecule by finite differences in VASP, 3 runs (23 atoms): 1,304 to 1,525 s each on 16 vCPUs (AMD EPYC, Intel Xeon).", "single points on a molecule, up to r²SCAN+rVV10, in VASP (23 atoms): 172 s on 16 vCPUs (AMD EPYC).", "single points on a molecule, up to PBE0, in VASP (23 atoms): 61 s on 16 vCPUs (AMD EPYC)."]}